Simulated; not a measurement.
{"formula": "BaY2Si2S8", "space_group": "Cc", "property": "band gap under pressure", "method": {"name": "r²SCAN, from cells of slightly less and more volume with the shape and atoms relaxed, at 0 K", "program": "dft", "known_error": "In our tests of r²SCAN on nine mostly stiff crystals without moments, the gap's dE/d ln V was on average 1.0 eV from the measured one and its dE/dP 7 meV per GPa, though a soft crystal's error per GPa can be many times that."}, "notes": ["The remaining notes are on the crystal's structure and ground state.", "The gap in r²SCAN is typically 20 to 30% too narrow, by our tests."], "caution": "Some of these results are doubtful; see the notes after them.", "structure": {"cell": {"a": 15.28, "b": 9.248, "c": 10.236, "beta": 120.89}, "sites": [["Ba", "4a", 0, 0.0611, 0], ["Y", "4a", 0.1656, 0.4027, 0.4944], ["Y", "4a", 0.321, 0.0757, 0.0079], ["Si", "4a", 0.24, 0.2702, 0.2274], ["Si", "4a", 0.4, 0.2215, 0.7646], ["S", "4a", 0.1629, 0.2649, 0.9842], ["S", "4a", 0.1791, 0.1464, 0.342], ["S", "4a", 0.2259, 0.4844, 0.2871], ["S", "4a", 0.2505, 0.1486, 0.6996], ["S", "4a", 0.3812, 0.4279, 0.6666], ["S", "4a", 0.3836, 0.1833, 0.2945], ["S", "4a", 0.483, 0.0939, 0.6949], ["S", "4a", 0.4879, 0.2147, 0.0075]], "relaxed_in": "r²SCAN", "starting_structure": "a guess, made by putting other elements into another crystal's structure, and relaxing or resizing it with learned potentials"}, "values": {"gap_slope_with_pressure_meV_per_GPa": null, "gap_slope_with_log_volume_eV": null, "least_direct_gap_slope_with_log_volume_eV": -0.1, "hydrostatic_bulk_modulus_GPa": 43.7}, "ground_state": {"method": "r²SCAN", "program": "dft", "energy_above_hull_meV_per_atom": 10, "band_gap_eV": 3.2, "magnetic_order": "none"}, "notes_on_the_results": {"notes": ["With 2% less and more volume (steps of 0.02 in ln V), and the shape and atoms relaxed, the pressure changes by +0.92 and −0.83 GPa, which is a bulk modulus of 43.7 GPa. Each 1% of volume changes a by 0.41%, b by 0.40% and c by 0.27%, and the angles too.", "The r²SCAN gap changes by −17 meV when squeezed and by +5 meV when stretched. Those make no single slope, as the bottom of the conduction bands moves to another k-point when stretched. The squeezed side alone gives a dE/d ln V of 0.87 eV and the stretched side 0.23, and neither counts as a result.", "The least direct gap changes by +1 meV when squeezed and by −4 meV when stretched, so its dE/d ln V is −0.10 eV and its dE/dP is 2.4 meV per GPa. The two sides differ, so that slope is rough.", "A slope of under 1 eV in the volume is within the method's error, so even its sign is unsure."]}, "run_times": {"this_property": ["r²SCAN relaxation in a fixed cell, 9 runs (26 atoms, 64 k-points): from 18 s (1 step) to 55 s (5 steps) on 16 vCPUs, summing to 5.7 min.", "r²SCAN single point with band energies, 3 runs (26 atoms, 16 k-points, bands at 29 k-points): 15 to 19 s each on 16 vCPUs (AMD EPYC), summing to 52 s.", "Together these used 1.8 vCPU-hours."]}}